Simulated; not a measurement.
{"formula": "C14H26AuF6N10Ni2O4P", "space_group": "P-1", "property": "magnetic ground state among collinear orders", "method": {"name": "r²SCAN+rVV10", "program": "dft", "known_error": "On insulators without a U in our tests, it told rightly whether a magnet has a net moment or is an antiferromagnet in 124 of 135, missed measured ordered moments by 0.4 μB on average, and gave an order to 9 of 22 that really have none. Its competing phases and elements may have used any of our builds. Put on one zero, their energies agreed within 0.13 meV per atom in nine of ten, but about one magnetic run in fifty ended in another state."}, "notes": ["The moments are spins alone, and a site's is that within a sphere whose radius is about 0.4 of its atom's shortest bond.", "A label such as O1 counts that element's sites, in the structure's order.", "The values with spin–orbit coupling rest on a further run, with no atom moved and the spins started along c. All the others leave it out.", "Without a U, the gap in r²SCAN+rVV10 of a compound with moments on an open d shell can be several times too narrow."], "caution": "Some of these results are doubtful; see the notes after them.", "values": {"magnetic_order": "antiferromagnetic", "kind_of_order_is_decided_in_this_method": true, "net_moment_μB_per_formula_unit": 0.0, "site_moments_μB": {"Ni": [1.6, -1.6], "O1": [0.03, -0.03], "O2": [0.03, -0.03]}, "with_spin_orbit": {"sizes_of_spin_moments_μB": {"Ni": 1.6}}, "without_it_on_the_same_k_points": {"sizes_of_spin_moments_μB": {"Ni": 1.6}}, "list_of_orders": [{"order": "spins opposed in all of the Ni–Ni pairs at 5.42 Å, all at 7.02 Å, all at 7.04 Å and none at 9.62 Å", "energy_meV_per_magnetic_atom": -10.5}, {"order": "spins opposed in all of the Ni–Ni pairs at 5.42 Å, all at 7.02 Å, all at 7.04 Å and all at 9.62 Å", "energy_meV_per_magnetic_atom": -10.4}, {"order": "the ground state's order (spins opposed in all of the Ni–Ni pairs at 5.42 Å, none at 7.02 Å, none at 7.04 Å and all at 9.62 Å)", "energy_meV_per_magnetic_atom": -10.3}, {"order": "spins opposed in all of the Ni–Ni pairs at 5.42 Å, none at 7.02 Å, none at 7.04 Å and none at 9.62 Å", "energy_meV_per_magnetic_atom": -10.3}, {"order": "parallel spins", "energy_meV_per_magnetic_atom": 0}]}, "structure": {"cell": {"a": 7.02, "b": 7.044, "c": 14.215, "alpha": 77.53, "beta": 76.34, "gamma": 76.52}, "sites": [["Ni", "2i", 0.339, 0.3355, 0.1837], ["Au", "1a", 0, 0, 0], ["C", "2i", 0.096, 0.5572, 0.3397], ["C", "2i", 0.1315, 0.1079, 0.0811], ["C", "2i", 0.151, 0.149, 0.882], ["C", "2i", 0.2766, 0.653, 0.2918], ["C", "2i", 0.3763, 0.8332, 0.6925], ["C", "2i", 0.4055, 0.5837, 0.9994], ["C", "2i", 0.4608, 0.6303, 0.6639], ["P", "1b", 0, 0, 0.5], ["O", "2i", 0.2744, 0.5834, 0.0766], ["O", "2i", 0.3982, 0.7068, 0.9214], ["N", "2i", 0.0703, 0.4305, 0.2749], ["N", "2i", 0.2117, 0.1768, 0.1236], ["N", "2i", 0.241, 0.2375, 0.8149], ["N", "2i", 0.4468, 0.5019, 0.2564], ["N", "2i", 0.4631, 0.1007, 0.2798], ["H", "2i", 0.0222, 0.489, 0.7708], ["H", "2i", 0.0363, 0.3278, 0.6453], ["H", "2i", 0.006, 0.3162, 0.3154], ["H", "2i", 0.117, 0.464, 0.4098], ["H", "2i", 0.2443, 0.7643, 0.2282], ["H", "2i", 0.2554, 0.8242, 0.7568], ["H", "2i", 0.3119, 0.7257, 0.3444], ["H", "2i", 0.3171, 0.9365, 0.6324], ["H", "2i", 0.3614, 0.0621, 0.3408], ["H", "2i", 0.3461, 0.5675, 0.6476], ["H", "2i", 0.4244, 0.3557, 0.4027], ["H", "2i", 0.4475, 0.4271, 0.7899], ["H", "2i", 0.4783, 1.0215, 0.7522], ["F", "2i", 0.0402, 0.0089, 0.3823], ["F", "2i", 0.1424, 0.7838, 0.5117], ["F", "2i", 0.1912, 0.1025, 0.4863]], "relaxed_in": "r²SCAN+rVV10", "starting_structure": "a measured one from the Crystallography Open Database"}, "ground_state": {"method": "r²SCAN+rVV10", "program": "dft", "energy_above_hull_meV_per_atom": 212}, "notes_on_the_results": {"notes": ["By their coarse meshes of k-points, the list's energies can be several meV off.", "Its volume ends 6% smaller than in the measured structure from which it began. The calculation leaves out thermal and zero-point expansion.", "Spins are opposed in all of the Ni–Ni pairs at 5.42 Å and in none at 7.02 Å. The spins form alternating (001) layers, 5.0 to 8.6 Å apart.", "This is the lowest state found from 17 collinear starts. The list's distances and energies, per Ni, are from rougher runs with fewer k-points, on the structure relaxed from parallel spins. With the two compared states relaxed and with the full k-points, this state lies 10.4 meV per Ni below parallel spins. The order that is lowest in the list has no final run to set against this one, so the pattern of the opposed spins is in doubt. The list leaves out further states, from −10.1 up."]}}